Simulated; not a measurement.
{"formula": "KMgAsTe3", "space_group": "P2_1/m", "property": "Bader charges", "method": {"name": "r²SCAN+rVV10, with Bader's analysis of the density", "program": "our DFT code", "known_error": "In our tests on over 100 crystals, our DFT code's and VASP's mean charges of an element differed by 0.01 e in the median, and by about 0.3 e at most, in perchlorates, where our DFT code's match a calculation with all the electrons."}, "notes": ["Sites are numbered by element in the order of the structure's list, and are given only where an element's atoms differ by 0.05 e or more.", "A Bader charge is not an oxidation state: in a salt it's usually smaller, and in an alloy it also counts how the atoms share the space.", "Our own script averages the atoms' charges, and gives any maximum of the density on a bond between two like atoms of a non-metal or metalloid to those atoms.", "The values leave out spin–orbit coupling.", "The remaining notes are on the crystal's structure and ground state.", "Without spin–orbit coupling, a narrow gap in r²SCAN+rVV10 of a compound of Sb, Te, Hg or Tl can be too wide as well as too narrow."], "structure": {"cell": {"a": 9.231, "b": 4.341, "c": 10.432, "beta": 108}, "sites": [["K", "2e", 0.2176, 0.25, 0.254], ["Mg", "2e", 0.0919, 0.25, 0.6179], ["As", "2e", 0.6711, 0.25, 0.1139], ["Te", "2e", 0.1189, 0.25, 0.8913], ["Te", "2e", 0.5353, 0.25, 0.8517], ["Te", "2e", 0.7753, 0.25, 0.4686]], "relaxed_in": "r²SCAN+rVV10", "starting_structure": "a calculated one from the Alexandria database"}, "values": {"mean_charges_e": {"K": 0.81, "Mg": 1.59, "As": 0.26, "Te": -0.89}, "charges_of_unlike_sites_e": {"Te1": -0.8, "Te2": -0.34, "Te3": -1.52}, "mean_basin_volumes_Å3": {"K": 23.0, "Mg": 7.2, "As": 21.4, "Te": 47.8}}, "ground_state": {"method": "r²SCAN+rVV10", "program": "our DFT code", "energy_above_hull_meV_per_atom": 43, "magnetic_order": "none"}, "run_times": {"this_property": ["Our DFT code, r²SCAN+rVV10 single point with Bader charges (12 atoms, 100 k-points): 16 s on 16 vCPUs (Intel Xeon)."]}}